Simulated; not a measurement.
{"formula": "VCrGeC", "space_group": "P-3m1", "property": "orbital make-up of the electronic states", "method": {"name": "r²SCAN, with Löwdin's projections of the states", "program": "our DFT code", "known_error": "In our tests on 61 crystals, our DFT code and VASP agreed within 0.05 eV on a centre and 1 point on a share nine times in ten, but another choice of orbitals often changes a share by 10 to 60% of itself, and typically moves a centre by 0.1 eV, or by 0.3 for an early metal's d and 0.7 for a metal's p."}, "notes": ["Our DFT code projects the states on free atoms' orbitals, made orthogonal by Löwdin's method, and our own script averages over energy, so counts and shares are approximate.", "A shell's centre is the mean energy of the middle 80% of its filled states, over all its element's atoms, and its marks are the means around their 10% and 90% points. Its count includes its share of the bonds, so a formally empty shell has one too.", "Energies are from the Fermi level, and states are counted down to −17 eV. A shell may have gaps between its marks, so its centre is a mean and needn't be a level. Weight in a distant band can pull a mark far out, and the centre too.", "Densities of states are of both spins, and are converged to about 5%, except beside narrow peaks and in dips. Those at the Fermi level are averaged over about 0.1 eV, so beside a steep edge they take in its tail.", "The rest of the states lies in shells that aren't named, such as most elements' outer s, or in no orbital, as between the atoms. Most metals' empty p shells aren't projected on, so their neighbours' counts and shares take in part of that weight.", "The remaining notes are on the crystal's structure and ground state.", "r²SCAN puts the magnetic metals Cr, Fe and Co too low in energy beside many of their compounds, so one that has been made can seem unstable, most of all where that element is among its competing phases.", "r²SCAN can give a metal moments that are too large, or that the real one lacks, and can choose the wrong order."], "values": {"filled_shells": {"V 3d": {"electrons_per_atom": 3.9, "centre_eV": -2.69, "lower_mark_eV": -6.7, "upper_mark_eV": -0.4}, "Cr 3d": {"electrons_per_atom": 5.0, "centre_eV": -2.74, "lower_mark_eV": -6.5, "upper_mark_eV": -0.6}, "Ge 4s": {"electrons_per_atom": 1.5, "centre_eV": -8.98, "lower_mark_eV": -11.6, "upper_mark_eV": -4.5}, "Ge 4p": {"electrons_per_atom": 2.8, "centre_eV": -3.76, "lower_mark_eV": null, "upper_mark_eV": -1.3}, "C 2p": {"electrons_per_atom": 3.3, "centre_eV": -4.64, "lower_mark_eV": -6.2, "upper_mark_eV": -2.8}}, "states_at_the_fermi_level_per_eV_per_atom": 0.51, "mean_states_per_eV_per_atom_in_ranges_from_the_fermi_level": {"−1.5 to 0 eV": 0.55, "−0.3 to 0 eV": 0.44, "0 to 0.3 eV": 0.6, "0 to 1.5 eV": 0.7}, "shares_at_the_fermi_level_percent": {"V 3d": 53, "Cr 3d": 30, "Ge 4p": 11, "C 2p": 3, "Ge 4s": 1, "the rest": 2}, "states_at_the_fermi_level_per_eV_per_atom_of_its_element": {"V 3d": 1.09, "Cr 3d": 0.62, "Ge 4s": 0.021, "Ge 4p": 0.23, "C 2p": 0.058}}, "structure": {"cell": {"a": 2.999, "c": 12.213}, "sites": [["V", "2d", "1/3", "2/3", 0.0876], ["Cr", "2d", "1/3", "2/3", 0.4155], ["Ge", "2d", "1/3", "2/3", 0.7507], ["C", "1a", 0, 0, 0], ["C", "1b", 0, 0, 0.5]], "relaxed_in": "r²SCAN", "starting_structure": "a calculated one from the Materials Project"}, "ground_state": {"method": "r²SCAN", "program": "our DFT code", "energy_above_hull_meV_per_atom": 18, "magnetic_order": "antiferromagnetic"}, "notes_on_the_results": {"notes": ["Part of Ge 4p lies far down, among the s bands, which pull its lower mark down to −8.5 eV, so that isn't given as a value.", "Within 1.5 eV of the Fermi level the density of states, per eV and atom and averaged over about 0.1 eV, is highest (1.18) at +1.40 eV. Within 1.5 eV of the Fermi level it is lowest (0.37) at the lower end of that range."]}, "run_times": {"this_property": ["Our DFT code, r²SCAN single point with density of states (16 atoms, 588 k-points, 1,875-point k-mesh for the density of states, spin-polarised): 48 s on 16 vCPUs (AMD EPYC)."]}}